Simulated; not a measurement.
{"formula": "Ni5Pt", "space_group": "Cm", "property": "band gap", "method": {"name": "HSE06, without phonons or spin–orbit coupling", "program": "dft", "known_error": "In our tests HSE06 closed several narrow gaps, of up to 0.3 eV, and an optical one of 0.75 eV. A zero can also be false where the real crystal has a lower symmetry."}, "notes": ["The remaining notes are on the crystal's structure and ground state.", "r²SCAN can give a metal moments that are too large, or that the real one lacks, and can choose the wrong order."], "caution": "The crystal's structure or ground state is in some doubt; see the notes after the results.", "structure": {"cell": {"a": 9.32, "b": 2.591, "c": 5.962, "beta": 106.33}, "sites": [["Ni", "2a", 0, 0, 0], ["Ni", "2a", 0.0489, 0, 0.5748], ["Ni", "2a", 0.343, 0, 0.6491], ["Ni", "2a", 0.3891, 0, 0.2665], ["Ni", "2a", 0.6694, 0, 0.3304], ["Pt", "2a", 0.7163, 0, 0.9209]], "relaxed_in": "r²SCAN", "starting_structure": "a calculated one from the Alexandria database"}, "values": {"band_gap_eV": 0.0}, "ground_state": {"method": "r²SCAN", "program": "dft", "energy_above_hull_meV_per_atom": 77, "band_gap_eV": 0.0, "band_gap_with_spin_orbit_eV": 0.0, "magnetic_order": "ferromagnetic"}, "notes_on_the_results": {"notes": ["Neither spin has a gap at the Fermi level in HSE06.", "HSE06's result is from a start with a U on the d or f orbitals (but none in the result), which ends 7 meV per atom below the usual start, with no atom moved.", "The remaining notes are on the crystal's structure and ground state.", "Another structure of this formula, one from Alexandria in space group Cmmm, lies 69 meV per atom below the crystal."]}, "run_times": {"this_property": ["HSE06 single point with band energies, 2 runs (6 atoms, 240 k-points, bands at 14 k-points, spin-polarised): 93 s to 2.2 min each on 16 vCPUs (AMD EPYC).", "HSE06 single point (6 atoms, 240 k-points, spin-polarised): 96 s on 16 vCPUs (AMD EPYC).", "Together these used 85 vCPU-minutes."]}}